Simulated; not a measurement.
{"title": "Self-diffusion of Ti in Ti, by vacancies", "series": ["Guests in Ti, on the host's site"], "method": "Plane-wave PAW DFT in our DFT code, in a neutral periodic cell of the ideal crystal, of fixed size, at 0 K, with no zero-point energy or spin–orbit coupling. The learned potential PET-OMat-S 1.0 proposed starting structures, and gives none of the values. r²SCAN relaxed them with quicker settings: a 2×2×2 k-mesh, a smearing of 0.2 eV, coarser grids, larger cores for a host's late metals, and plane waves that fade out around 390 eV. r²SCAN's energies are single points at those structures, on a 6×6×5 mesh (interpolated from a coarser one) with that cutoff at 390 eV and a search for lower electronic and magnetic states, and are extrapolated from a smearing of 0.1 eV to none. PBEsol, RPBE and optB86b-vdW gave single points on the coarse mesh, with spin only where r²SCAN has moments and with those structures stretched to each one's own lattice, and take r²SCAN's correction for the mesh.", "search": "The potential found 7 forms and tried 30 paths between them. r²SCAN then made 8 relaxations, screened the saddles that could matter by single points, and made 6 climbing-image elastic bands, from bent starts. No saddle's vibrations were calculated. The search allows one vacancy, within 5.2 Å of the guest, and at most one host atom on a wrong site, so it leaves out clusters of vacancies. This is diffusion through the perfect lattice, while in a real film grain boundaries are often much faster.", "definitions": "The guest is one marked atom of the host's. The migration barrier is the highest saddle of the lowest path found on which the guest can travel without end, over the defect's lowest form. The activation energy also has the cost of making the vacancy. A removed host atom joins the host. A relaxation volume is by how much the defect would swell the crystal at a fixed shape (which the bulk modulus also assumes), and directions are on the conventional cell's three axes.", "known_errors": "Against measurements, the main method's activation energies were 7% off on average (0.23 eV, and at worst 32% too low, for Pt in Pt) for self-diffusion in 9 metals, and 6% off on average (0.22 eV, and at worst 17% too high, for Al in Zr) for 14 solutes in Ni, W, Ti and Zr. Differences between guests in one host were off by 0.28 eV, which is 74% of their mean size, and 10 of the 11 over 0.3 eV had the right sign. That misses our mark for the differences. The barrier wasn't checked apart from the other terms. In tests, a final mesh 1.6 times as dense moved 9 barriers by 0.01 eV on average (0.4% of their size, and 0.03 eV at most), and 21 vacancies' formation energies by 0.03 eV on average (1.4% of their size, and 0.13 eV at most). Cells of twice the size moved 14 barriers by 0.09 eV on average (3.0% of their size, and 0.39 eV at most), and 12 vacancies' formation energies by 0.07 eV on average (2.3% of their size, and 0.29 eV at most). VASP in our DFT code's place moved 7 barriers by 0.01 eV on average (0.3% of their size, and 0.02 eV at most), and 4 vacancies' formation energies by 0.01 eV on average (0.3% of their size, and 0.02 eV at most). The search can miss a lower path or form. Of 53 routes that a test searched again, twice as hard and with other potentials, 4 ended with a saddle or a resting form over 0.1 eV lower, and 2 with one that much higher, by up to 23% of the barrier. ", "host": {"name": "Ti", "structure": "hexagonal close-packed", "space_group": "P6_3/mmc (194)", "r²SCAN lattice constants, Å": [2.936, 2.936, 4.639], "r²SCAN bulk modulus, GPa": 117, "supercell": "96 sites, at least 11.74 Å from their images"}, "values": {"migration barrier, eV": {"r²SCAN": 0.5, "PBEsol": 0.55, "RPBE": 0.57, "optB86b-vdW": 0.55}, "vacancy's formation energy, eV": {"r²SCAN": 2.34, "PBEsol": 2.22, "RPBE": 2.08, "optB86b-vdW": 2.18}, "activation energy with equilibrium vacancies, eV": {"r²SCAN": 2.84, "PBEsol": 2.77, "RPBE": 2.65, "optB86b-vdW": 2.73}, "directions": "That barrier is for travel in all three dimensions.", "agreement": "r²SCAN, PBEsol, RPBE and optB86b-vdW put the migration barrier from 0.50 to 0.57 eV, a spread of 14% of r²SCAN's value."}, "rates": {"about": "Each is log₁₀ of a rate in s⁻¹, as ν exp(−E/kT) with that functional's energy. ν is 2.5 THz, the frequency in a sine-shaped well of the limiting hop's r²SCAN height, length and mass. That leaves out the entropy and the number of equivalent hops, which can add two or more decades, and an error of 0.1 eV is 0.75 decades at 400 °C.", "one vacancy's passages over the highest saddle": {"100 °C": {"r²SCAN": 5.6, "PBEsol": 4.9, "RPBE": 4.7, "optB86b-vdW": 5.0}, "400 °C": {"r²SCAN": 8.7, "PBEsol": 8.2, "RPBE": 8.2, "optB86b-vdW": 8.3}, "800 °C": {"r²SCAN": 10.1, "PBEsol": 9.8, "RPBE": 9.7, "optB86b-vdW": 9.8}}, "one guest atom's, with equilibrium vacancies": {"100 °C": {"r²SCAN": -26.0, "PBEsol": -25.0, "RPBE": -23.4, "optB86b-vdW": -24.5}, "400 °C": {"r²SCAN": -8.9, "PBEsol": -8.3, "RPBE": -7.4, "optB86b-vdW": -8.0}, "800 °C": {"r²SCAN": -0.9, "PBEsol": -0.6, "RPBE": -0.0, "optB86b-vdW": -0.4}}}, "the lowest form, in r²SCAN": {"form": "The guest is on a site of Ti, 0.04 Å from its centre. Empty site: Ti (5.0 Å from the guest).", "guest's nearest atoms' distances, Å": {"Ti": [2.86, 2.86, 2.86, 2.87, 2.87, 2.87, 2.93, 2.93, 2.95, 2.95, 3.0, 3.0]}, "guest's moment, μB": 0.0, "relaxation volume, Å³": -6.4, "atoms around the guest (x y z from it, Å)": "Ti -0.02 1.68 2.32; Ti -0.02 1.68 -2.32; Ti 1.45 -0.87 2.32; Ti 1.45 -0.86 -2.32; Ti -1.49 -0.87 2.29; Ti -1.50 -0.87 -2.29; Ti -1.50 2.52 0.00; Ti 1.43 -2.56 0.00; Ti 1.43 2.58 0.00; Ti 2.95 -0.05 0.00; Ti -3.00 0.00 0.00; Ti -1.50 -2.60 0.00"}, "the highest saddle, in r²SCAN": {"on a hop in which": "an atom of Ti moves 2.8 Å", "that atom's nearest atoms' distances, Å": {"Ti": [2.68, 2.68, 2.68, 2.68, 3.23, 3.23, 3.23, 3.24, 3.48, 3.48]}, "guest's nearest atoms' distances, Å": {"Ti": [2.68, 2.8, 2.82, 2.82, 2.84, 2.86, 2.86, 2.88, 2.93, 2.93, 3.14]}, "guest's moment, μB": 0.22, "relaxation volume, Å³": -7.0, "atoms around the guest (x y z from it, Å)": "Ti 2.33 -0.47 1.24; Ti 1.58 -0.90 -2.13; Ti -1.38 -0.92 -2.28; Ti 0.09 1.65 -2.29; Ti -1.28 -0.91 2.37; Ti -1.36 2.51 0.08; Ti -2.85 -0.07 0.08; Ti 1.53 2.44 0.08; Ti 0.21 1.68 2.40; Ti -1.36 -2.60 0.05; Ti 1.57 -2.72 0.00"}, "path": {"about": "Energies here are r²SCAN's with the quicker settings, over form A, which is the lowest with the final ones. These hops can be repeated without end, and each round advances the guest by 2.32 Å along [0 0 1] on average.", "forms": {"A": {"energy, eV": 0.0, "form": "The guest is on a site of Ti, 0.04 Å from its centre. Empty site: Ti (5.0 Å from the guest)."}, "B": {"energy, eV": 0.0, "form": "The guest is on a site of Ti, 0.05 Å from its centre. Empty site: Ti (2.8 Å from the guest)."}, "C": {"energy, eV": 0.0, "form": "The guest is on a site of Ti, 0.06 Å from its centre. Empty site: Ti (2.9 Å from the guest)."}}, "hops": [{"from": "B", "to": "C", "in which": "an atom of Ti moves 2.8 Å", "top, eV": 0.49}, {"from": "C", "to": "B", "in which": "an atom of Ti moves 2.8 Å", "top, eV": 0.49}, {"from": "B", "to": "B", "in which": "the guest moves 2.8 Å", "top, eV": 0.49}]}, "run_times": ["r²SCAN relaxation of the perfect supercell, in our DFT code (96 atoms): 96 s on 16 vCPUs (AMD EPYC).", "r²SCAN single points at the full cutoff, on the fine mesh with a search for lower electronic states, and on the coarse mesh, in our DFT code, 7 runs (95 to 96 atoms): 514 to 1,336 s each on 16 vCPUs (AMD EPYC).", "single points in PBEsol, RPBE, optB86b-vdW, in our DFT code, 3 runs (95 to 96 atoms): 118 to 5,846 s each on 8 vCPUs (AMD EPYC).", "relaxations of a reference crystal or molecule in each functional, in our DFT code, 2 runs (2 atoms): 6 to 12 s each on 8 vCPUs (AMD EPYC).", "a search for forms and paths with the learned potential PET-OMat-S 1.0, which only proposes structures (95 atoms): 155 s on 8 vCPUs (AMD EPYC).", "a stretch of the search for the lowest path, which is many r²SCAN relaxations and elastic bands, in our DFT code, 4 runs (95 atoms): 2 to 5,573 s each on 16 vCPUs (AMD EPYC).", "a search for single sites' forms with the learned potential PET-OMat-S 1.0, which only proposes structures (95 atoms): 112 s on 4 vCPUs (AMD EPYC).", "r²SCAN relaxations of one site, in our DFT code (95 atoms): 255 s on 8 vCPUs (AMD EPYC)."]}